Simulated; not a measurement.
{"formula": "Fe2O(BO3)", "space_group": "P2_1/c", "property": "Bader charges", "method": {"name": "r²SCAN+U (U = 2.5 eV on Fe), with Bader's analysis of the density", "program": "our DFT code", "known_error": "In our tests on over 100 crystals, our DFT code's and VASP's mean charges of an element differed by 0.01 e in the median, and by about 0.3 e at most, in perchlorates, where our DFT code's match a calculation with all the electrons."}, "notes": ["Sites are numbered by element in the order of the structure's list, and are given only where an element's atoms differ by 0.05 e or more.", "A Bader charge is not an oxidation state: in a salt it's usually smaller, and in an alloy it also counts how the atoms share the space.", "Our own script averages the atoms' charges, and gives any maximum of the density on a bond between two like atoms of a non-metal or metalloid to those atoms.", "The remaining notes are on the crystal's structure and ground state.", "In our tests on oxides, the gap in r²SCAN with a U missed measured ones by 0.5 eV on average, and was about as often too wide as too narrow.", "r²SCAN+U can choose the wrong magnetic order, or give one to a crystal that really has none.", "With a U, an order of the d orbitals can distort a crystal far more than it really does."], "caution": "The crystal's structure or ground state is in some doubt; see the notes after the results.", "structure": {"cell": {"a": 3.13, "b": 9.356, "c": 10.026, "beta": 108.17}, "sites": [["Fe", "4e", 0.0502, 0.1027, 0.3118], ["Fe", "4e", 0.3216, 0.6177, 0.5659], ["B", "4e", 0.36, 0.1672, 0.6297], ["O", "4e", 0.1341, 0.5041, 0.3869], ["O", "4e", 0.2413, 0.2432, 0.5041], ["O", "4e", 0.3695, 0.0233, 0.6294], ["O", "4e", 0.4715, 0.2414, 0.7568]], "relaxed_in": "r²SCAN+U (U = 2.5 eV on Fe)", "starting_structure": "a calculated one from the Materials Project"}, "values": {"mean_charges_e": {"Fe": 1.73, "B": 2.41, "O": -1.47}, "charges_of_unlike_sites_e": {"Fe1": 1.54, "Fe2": 1.92, "O1": -1.27, "O2": -1.53, "O3": -1.54, "O4": -1.53}, "mean_basin_volumes_Å3": {"Fe": 8.6, "B": 1.6, "O": 12.7}}, "ground_state": {"method": "r²SCAN+U", "program": "our DFT code", "energy_above_hull_meV_per_atom": 25, "magnetic_order": "antiferromagnetic"}, "notes_on_the_results": {"notes": ["The remaining notes are on the crystal's structure and ground state.", "The crystal's relaxation began in space group Pnma with 28 atoms in the primitive cell, and didn't keep that symmetry.", "The crystal lies 25 meV per atom above another structure of this formula, one from the Materials Project in space group P2_1/c too but with its atoms arranged differently.", "In rougher runs, whose k-points may differ, another magnetic order has nearly the lowest one's energy, and a gap in r²SCAN+U that is about 0.6 eV narrower."]}, "run_times": {"this_property": ["Our DFT code, r²SCAN+U single point with Bader charges (56 atoms, 72 k-points, spin-polarised): 2.1 min on 16 vCPUs (AMD EPYC)."]}}